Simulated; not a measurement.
{"formula": "C8H24Ge4MnN2S10", "space_group": "I-4", "property": "altermagnetism and spin splitting", "method": {"name": "r²SCAN+rVV10", "program": "dft", "known_error": "Its classing of a given order agreed with a second analysis for all 137 antiferromagnets in our tests, so it is as sure as the calculated order and structure."}, "notes": ["The remaining notes are on the crystal's structure and ground state.", "Without a U, the gap in r²SCAN+rVV10 of a compound with moments on an open d shell can be several times too narrow.", "r²SCAN+rVV10 can choose the wrong magnetic order, or give one to a crystal that really has none."], "structure": {"cell": {"a": 9.403, "c": 14.201}, "sites": [["N", "2a", 0, 0, 0], ["N", "2c", 0, 0.5, 0.25], ["H", "8g", 0.0386, 0.1485, 0.1053], ["H", "8g", 0.0812, 0.1392, 0.8967], ["H", "8g", 0.0577, 0.3578, 0.1444], ["H", "8g", 0.0561, 0.7148, 0.2342], ["H", "8g", 0.0974, 0.3723, 0.3532], ["H", "8g", 0.0834, 0.7934, 0.016], ["Mn", "2b", 0, 0, 0.5], ["Ge", "8g", 0.0734, 0.3233, 0.6606], ["C", "8g", 0.0345, 0.6237, 0.189], ["C", "8g", 0.0503, 0.8814, 0.0608], ["S", "4f", 0, 0.5, 0.5659], ["S", "8g", 0.1076, 0.7562, 0.7477], ["S", "8g", 0.1679, 0.1555, 0.5778]], "relaxed_in": "r²SCAN+rVV10", "starting_structure": "a calculated one from the Materials Project"}, "values": {"is_altermagnet": false, "largest_spin_moment_within_a_sphere_μB": 4.21}, "ground_state": {"method": "r²SCAN+rVV10", "program": "dft", "energy_above_hull_meV_per_atom": 52, "magnetic_order": "antiferromagnetic"}, "notes_on_the_results": {"notes": ["In the calculated order, spins are parallel out to 9.40 Å, and opposed in all of the Mn–Mn pairs at 9.73 Å and in none at 13.30 Å. The real crystal's pattern can be another.", "It isn't an altermagnet, since a translation takes one spin's atoms to the other's, which makes the two spins' bands the same at every k-point. None of the orders that were searched is one.", "The remaining notes are on the crystal's structure and ground state.", "The spins lie 9.4 Å or more apart and hardly couple, so they would be paramagnetic at all but the lowest temperatures."]}}